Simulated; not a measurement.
{"formula": "La2MgIr3P4", "space_group": "P-4m2", "property": "orbital make-up of the electronic states", "method": {"name": "r²SCAN, with Löwdin's projections of the states", "program": "our DFT code", "known_error": "In our tests on 61 crystals, our DFT code and VASP agreed within 0.05 eV on a centre and 1 point on a share nine times in ten, but another choice of orbitals often changes a share by 10 to 60% of itself, and typically moves a centre by 0.1 eV, or by 0.3 for an early metal's d and 0.7 for a metal's p."}, "notes": ["Our DFT code projects the states on free atoms' orbitals, made orthogonal by Löwdin's method, and our own script averages over energy, so counts and shares are approximate.", "A shell's centre is the mean energy of the middle 80% of its filled states, over all its element's atoms, and its marks are the means around their 10% and 90% points. Its count includes its share of the bonds, so a formally empty shell has one too.", "Energies are from the Fermi level, and states are counted down to −12 eV, or −17 for La 5d and P 3p. A shell may have gaps between its marks, so its centre is a mean and needn't be a level. Weight in a distant band can pull a mark far out, and the centre too.", "Densities of states are of both spins, and are converged to about 5%, except beside narrow peaks and in dips. Those at the Fermi level are averaged over about 0.1 eV, so beside a steep edge they take in its tail.", "The rest of the states lies in shells that aren't named, such as most elements' outer s, or in no orbital, as between the atoms. Most metals' empty p shells aren't projected on, so their neighbours' counts and shares take in part of that weight.", "The d shell of La is wide enough to take in part of the neighbours' states, so its weight in the filled states and at the Fermi level can be too high.", "The f shell of La is empty in the free atom, so its count is mixed in from other states, and its weight in the filled states and at the Fermi level depends much on the projection.", "These states are calculated without spin–orbit coupling, which would split Ir 5d."], "structure": {"cell": {"a": 4.245, "c": 9.836}, "sites": [["La", "2g", 0, 0.5, 0.2628], ["Mg", "1a", 0, 0, 0], ["Ir", "1b", 0.5, 0.5, 0], ["Ir", "2g", 0, 0.5, 0.6059], ["P", "1c", 0.5, 0.5, 0.5], ["P", "1d", 0, 0, 0.5], ["P", "2g", 0, 0.5, 0.8555]], "relaxed_in": "r²SCAN", "starting_structure": "a calculated one from the Alexandria database"}, "values": {"filled_shells": {"La 5d": {"electrons_per_atom": 2.3, "centre_eV": -3.19, "lower_mark_eV": null, "upper_mark_eV": -0.6}, "La 4f": {"electrons_per_atom": 0.2, "centre_eV": -1.98, "lower_mark_eV": -5.8, "upper_mark_eV": -0.3}, "Ir 5d": {"electrons_per_atom": 8.0, "centre_eV": -3.28, "lower_mark_eV": -6.2, "upper_mark_eV": -1.1}, "P 3p": {"electrons_per_atom": 3.6, "centre_eV": -4.51, "lower_mark_eV": -7.0, "upper_mark_eV": -1.2}}, "states_at_the_fermi_level_per_eV_per_atom": 0.33, "mean_states_per_eV_per_atom_in_ranges_from_the_fermi_level": {"−1.5 to 0 eV": 0.54, "−0.3 to 0 eV": 0.35, "0 to 0.3 eV": 0.31, "0 to 1.5 eV": 0.26}, "shares_at_the_fermi_level_percent": {"Ir 5d": 34, "P 3p": 25, "La 5d": 21, "La 4f": 5, "the rest": 14}, "states_at_the_fermi_level_per_eV_per_atom_of_its_element": {"La 5d": 0.35, "La 4f": 0.089, "Ir 5d": 0.38, "P 3p": 0.21}}, "ground_state": {"method": "r²SCAN", "program": "our DFT code", "energy_above_hull_meV_per_atom": 50, "magnetic_order": "none"}, "notes_on_the_results": {"notes": ["Part of La 5d lies far down, among the s bands, which pull its lower mark down to −9.6 eV, so that isn't given as a value.", "Within 1.5 eV of the Fermi level the density of states, per eV and atom and averaged over about 0.1 eV, is highest (0.80) at the lower end of that range. Within 1.5 eV of the Fermi level it is lowest (0.19) at +1.20 eV."]}, "run_times": {"this_property": ["Our DFT code, r²SCAN single point with density of states (10 atoms, 324 k-points, 1,792-point k-mesh for the density of states): 23 s on 16 vCPUs (AMD EPYC)."]}}